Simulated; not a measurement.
{"formula": "Sr3Pt2Si2", "space_group": "Immm", "property": "Bader charges", "method": {"name": "r²SCAN, with Bader's analysis of the density", "program": "our DFT code", "known_error": "In our tests on over 100 crystals, our DFT code's and VASP's mean charges of an element differed by 0.01 e in the median, and by about 0.3 e at most, in perchlorates, where our DFT code's match a calculation with all the electrons."}, "notes": ["Sites are numbered by element in the order of the structure's list, and are given only where an element's atoms differ by 0.05 e or more.", "A Bader charge is not an oxidation state: in a salt it's usually smaller, and in an alloy it also counts how the atoms share the space.", "Our own script averages the atoms' charges, and gives any maximum of the density on a bond between two like atoms of a non-metal or metalloid to those atoms.", "Electrons between the atoms, as in an electride, count as an atom's unless the density has a maximum there.", "The values leave out spin–orbit coupling."], "structure": {"cell": {"a": 4.18, "b": 4.741, "c": 18.239}, "sites": [["Sr", "2a", 0, 0, 0], ["Sr", "4j", 0.5, 0, 0.1862], ["Pt", "4j", 0.5, 0, 0.3719], ["Si", "4i", 0, 0, 0.4332]], "relaxed_in": "r²SCAN", "starting_structure": "a calculated one from the Alexandria database"}, "values": {"mean_charges_e": {"Sr": 1.36, "Pt": -2.1, "Si": 0.06}, "charges_of_unlike_sites_e": {"Sr1": 1.41, "Sr2": 1.33}, "mean_basin_volumes_Å3": {"Sr": 20.6, "Pt": 38.5, "Si": 20.9}}, "ground_state": {"method": "r²SCAN", "program": "our DFT code", "energy_above_hull_meV_per_atom": 115, "magnetic_order": "none"}, "run_times": {"this_property": ["Our DFT code, r²SCAN single point with Bader charges (7 atoms, 512 k-points): 31 s on 4 vCPUs (Intel Xeon)."]}}